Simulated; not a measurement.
{"formula": "MnCoNiIn", "space_group": "F-43m", "property": "optical response and colour of a metal", "method": {"name": "r²SCAN", "program": "dft", "known_error": "In our tests on 21 metals, its reflectance near 633 nm missed the measured one by 4 percentage points in the median, but by 19 to 28 in copper, TiN and AuAl₂, and in an earlier test by 38 in VN."}, "notes": ["The spectrum is that of independent particles, without local fields or spin–orbit coupling. The free electrons' damping isn't calculated, but taken as 0.1 eV. The transitions between bands are smeared by 0.1 eV, and their lifetimes, which would smooth peaks and dips, are left out.", "A reflectance is a flat surface's at normal incidence, and the colour is that of its mirror reflection in daylight. They and ε are means over polarisations. The film is free-standing and has that mean ε, and the sunlight is AM1.5G. The sphere is far smaller than the wavelength, and a value for a range is a mean over photon energy. The dip is the lowest clear local minimum from 390 to 750 nm, and its place is only rough.", "These are the figures of the magnetic order that is given, and can change much with that order. The plasma energy and colour can be far off if the moments are false.", "The lowest plasmon is taken as the first energy at which ε₁ rises through zero with an ε₂ under 2, or under 5 if that zero is sharp. The strongest peak of energy loss can lie far higher. Over 8 eV ε₁ often grazes zero, so the plasmon can be many eV wide, and another zero could have counted. Its energy hasn't been tested against measurement.", "The remaining notes are on the crystal's structure and ground state.", "r²SCAN puts the magnetic metals Cr, Fe and Co too low in energy beside many of their compounds, so one that has been made can seem unstable, most of all where that element is among its competing phases.", "r²SCAN can give a metal moments that are too large, or that the real one lacks, and can choose the wrong order."], "values": {"unscreened_plasma_energy_of_free_electrons_eV": 5.93, "lowest_plasmon_eV": 13.88, "interband_onset_eV": null, "reflectance_percent": {"450 nm": 41, "550 nm": 58, "633 nm": 58, "650 nm": 59}, "permittivity_at_633_nm": {"ε1": -3.7, "ε2": 20}, "dip_in_reflectance": {"wavelength_nm": 500, "reflectance_percent": 38}, "interband_ε2": {"0.5 eV": 12, "0.75 eV": 1.7, "1 eV": 3.2, "1.25 eV": 9.4, "1.5 eV": 15, "2 eV": 18, "3 eV": 16, "5 eV": 6.5}, "plasmonic_quality_−ε1/ε2_at_633_nm": 0.18, "colour_CIELAB": {"L*": 78, "a*": 1, "b*": 12, "C*": 12}, "sunlight_absorbed_by_an_opaque_piece_percent": 44, "daylight_through_a_10_nm_film_percent": 30, "absorption_of_a_small_sphere_in_water_um2_per_um3": {"400 to 700 nm": 16, "700 to 1350 nm": 8.1}, "mean_interband_ε2_from_800_to_2500_nm": 6.8}, "structure": {"cell": {"a": 6.009}, "sites": [["Mn", "4a", 0, 0, 0], ["Co", "4c", 0.25, 0.25, 0.25], ["Ni", "4d", 0.75, 0.75, 0.75], ["In", "4b", 0.5, 0.5, 0.5]], "relaxed_in": "r²SCAN", "starting_structure": "a calculated one from the Open Quantum Materials Database"}, "ground_state": {"method": "r²SCAN", "program": "dft", "energy_above_hull_meV_per_atom": 62, "magnetic_order": "ferromagnetic"}, "notes_on_the_results": {"notes": ["The mean ε₁ first rises through zero at 1.22 eV, but with an ε₂ of 11 that is too damped to count as a plasmon. The lowest zero that is sharp, or has little loss, is the plasmon at 13.88 eV.", "Up to 8 eV, the mean ε₂ of the transitions between bands has local peaks of 26 at 1.8 eV and 16 at 3.0 eV. It is already over 1 at 0.3 eV, the lowest energy that is looked at, so no onset is given. A clear window, in which it stays under 1 just above the plasmon, is looked for only where the plasmon lies under 5 eV.", "Between 0.5 and 5 eV, a small sphere of it in water absorbs with its most prominent peak at 2.38 eV, where its cross-section for each volume is 28 μm² per μm³ and ε is −2.0 + 9.0i. By 5 eV that cross-section has risen further, to 72. The sphere's plasmon needs ε₁ near −3.5 and a small ε₂."]}, "run_times": {"this_property": ["r²SCAN single point with independent-particle optics (4 atoms, 16×16×16 k-mesh, 69 bands, k·p interpolation between the k-points, spin-polarised): 98 s on 4 vCPUs (AMD EPYC)."]}}